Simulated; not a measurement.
{"formula": "Ni2GaSe2S", "space_group": "Cc", "property": "lattice thermal conductivity", "of": {"temperature_K": 300}, "method": {"name": "the phonons' Boltzmann equation with three-phonon, four-phonon and isotope scattering but none by electrons or spins, and wave-like tunnelling between branches, on forces from r²SCAN", "program": "The DFT code, phono3py 4.13 and FourPhonon 1.3, with our own scripts for the force constants", "known_error": "In our test of r²SCAN near 300 K on 44 crystals that are bonded in three dimensions, it lay typically 13% above single crystals' measured values and 50% above polycrystals', and one in ten was off by a factor of 2. None of those was a metal or a magnet, or held hydrogen."}, "notes": ["Se and S are ordered here on sites with like surroundings, over which a real sample may mix them at random. The conductivity is the ordered model's. Scattering by disorder is left out, so the disordered alloy's may be several times lower, above all where it mixes unlike masses.", "The conductivity is a mean over directions, for the perfect lattice as it is at 0 K, whether or not that survives to this temperature.", "The force constants were fitted to the forces in 142 randomly displaced supercells, without the long-range forces of Born charges, which need a gap.", "The forces are those of the antiferromagnetic state that was calculated, at 0 K. Heat that the spins carry is left out, and so is their scattering of phonons. That scattering would lower the lattice's part, above all where the spins are disordered.", "In r²SCAN the crystal has no gap, or one of under 0.1 eV. Heat that electrons carry, which is most of a good metal's, is left out, and so is their scattering of phonons. In our test, InAs, InSb and black phosphorus, whose calculated gaps are under 0.1 eV, came within 13% of their measured conductivities. Cu, TiC and θ-TaN came within 15% of the lattice's part in published calculations that have that scattering, but W was 4 times as high. Al was about 2 to 3.5 times as high as published even without it. TiN, HfN, TaC and NbC, which were checked for their high values, were 4 to 9 times as high as published lattice parts.", "The strongest bonds set the cubic forces' share, which says little of a loosely held atom.", "The carriers' medians are weighted by the heat that each mode carries, and that of the free path needn't be the product of the other two. These medians follow whichever modes still carry the heat, so more scattering can raise them.", "Branches are counted from the lowest at each wavevector.", "The phonons' mesh has 810 wavevectors, and a listed mode's share of the heat is that of all its equivalent wavevectors together. The modes nearest Γ also stand for the longer waves that the mesh misses, so their shares, and those of the lowest frequencies, depend on the mesh.", "Tunnelling between branches is in the conductivity, and is left out of the shares of the heat and of the medians.", "An element's sites are numbered in the order in which the structure lists them.", "The heat capacity and the diffusivity too are the vibrations' alone.", "The supercells' electrons are smeared by 0.2 eV, which weakens any anomaly that comes from the Fermi surface.", "Wavevectors q are in the reciprocal axes of the conventional cell.", "The remaining notes are on the crystal's structure and ground state.", "r²SCAN can give a metal moments that are too large, or that the real one lacks, and can choose the wrong order."], "caution": "The crystal's structure or ground state is in some doubt; see the notes after the results.", "values": {"conductivity_W_per_m_K": 4.9, "conductivity_by_axis_W_per_m_K": {"a": 5.2, "b": 4.5, "c": 5.4}, "principal_conductivities_W_per_m_K": [4.5, 4.6, 5.6], "isotopically_pure_conductivity_W_per_m_K": 5.0, "conductivity_in_100_nm_grains_W_per_m_K": 3.0, "conductivity_by_axis_within_one_100_nm_grain_W_per_m_K": {"a": 3.4, "b": 2.7, "c": 3.1}, "frequency_below_which_heat_is_carried_in_100_nm_grains_cm-1": {"50%": 55, "90%": 118}, "percent_of_heat_by_the_lowest_three_branches_in_100_nm_grains": 64, "lattice_thermal_diffusivity_mm2_per_s": 2.5, "isochoric_heat_capacity_MJ_per_m3_K": 1.95, "heat_carriers": {"median_free_path_nm": 56, "median_speed_km_per_s": 2.4, "median_lifetime_ps": 20, "percent_of_heat_capacity_that_carries_half_the_heat": 0.85}, "frequency_below_which_heat_is_carried_cm-1": {"50%": 43, "90%": 102}, "percent_of_heat_by_frequency_cm-1": {"0 to 20": 11, "20 to 40": 33, "40 to 60": 28, "60 to 80": 11, "80 to 100": 6, "100 to 120": 5, "120 to 140": 3, "over 140": 3}, "percent_of_heat_by_branch": {"1": 23, "2": 25, "3": 28, "4": 4, "5": 2, "6": 1, "7 to 36": 16}, "modes_that_carry_the_most_heat": [{"branch": 3, "at": "q = (0, 0, 1/9)", "equivalent_wavevectors": 2, "frequency_cm-1": 28, "speed_km_per_s": 4.5, "lifetime_ps": 100, "percent_of_heat": 3.4}, {"branch": 3, "at": "q = (0, 1/5, 1/9)", "equivalent_wavevectors": 4, "frequency_cm-1": 36, "speed_km_per_s": 4.2, "lifetime_ps": 54, "percent_of_heat": 2.7}, {"branch": 3, "at": "q = (1/9, 0, 0)", "equivalent_wavevectors": 2, "frequency_cm-1": 28, "speed_km_per_s": 4.9, "lifetime_ps": 61, "percent_of_heat": 2.3}, {"branch": 3, "at": "q = (1/9, 1/5, 0)", "equivalent_wavevectors": 4, "frequency_cm-1": 37, "speed_km_per_s": 4.5, "lifetime_ps": 37, "percent_of_heat": 2.2}, {"branch": 3, "at": "q = (0, 1/5, 0)", "equivalent_wavevectors": 2, "frequency_cm-1": 26, "speed_km_per_s": 4.3, "lifetime_ps": 61, "percent_of_heat": 1.9}, {"branch": 3, "at": "q = (1/9, 1/5, −1/9)", "equivalent_wavevectors": 4, "frequency_cm-1": 42, "speed_km_per_s": 4.6, "lifetime_ps": 30, "percent_of_heat": 1.8}, {"branch": 2, "at": "q = (0, 0, 1/9)", "equivalent_wavevectors": 2, "frequency_cm-1": 13, "speed_km_per_s": 2.3, "lifetime_ps": 150, "percent_of_heat": 1.3}, {"branch": 1, "at": "q = (0, 1/5, 0)", "equivalent_wavevectors": 2, "frequency_cm-1": 10, "speed_km_per_s": 1.8, "lifetime_ps": 240, "percent_of_heat": 1.3}], "heat_capacity_weighted_anharmonic_linewidth_percent_of_frequency": 1.4, "cubic_forces_at_classical_thermal_displacements_percent_of_harmonic": 21, "four_phonon_percent_of_heat_carrying_phonons_scattering": 8, "tunnelling_percent_of_conductivity": 3}, "structure": {"cell": {"a": 6.968, "b": 11.283, "c": 6.484, "beta": 112.04}, "sites": [["Ni", "4a", 0, 0.0624, 0], ["Ni", "4a", 0.0167, 0.2248, 0.5195], ["Ga", "4a", 0.0077, 0.4118, 0.0106], ["Se", "4a", 0.3703, 0.0926, 0.1054], ["Se", "4a", 0.375, 0.2628, 0.623], ["S", "4a", 0.3606, 0.4187, 0.1262]], "relaxed_in": "r²SCAN", "starting_structure": "a calculated one from the Open Quantum Materials Database"}, "ground_state": {"method": "r²SCAN", "program": "dft", "energy_above_hull_meV_per_atom": 71, "magnetic_order": "antiferromagnetic"}, "notes_on_the_results": {"notes": ["The direction of the lowest principal value lies along b.", "The conductivity would be 9% higher without four-phonon scattering, and unchanged in the relaxation-time approximation.", "Our own correction for the longest sound waves, which phono3py's mesh samples poorly, gives 12% of the conductivity.", "The grains' walls are taken to scatter every phonon. The conductivity in grains includes 0.16 W/(m K) of tunnelling, which was calculated again with the walls' scattering added to the modes' widths. The values by axis within one grain include tunnelling.", "Tunnelling isn't calculated again for the mean values without four-phonon scattering and with one isotope of each element, but is held at 0.15 W/(m K).", "By the fitted force constants, the lowest optical mode at Γ is 59 cm⁻¹, moving the atoms mostly along a, with 38% of its kinetic energy on Se (24% on Se2 and 15% on Se1), 34% on Ni (17% on Ni2 and 17% on Ni1) and 20% on Ga; and the lowest mode of the waves that double the cell, at q = (0, 0, 1/2), is 44 cm⁻¹, moving the atoms mostly along a, with 39% of its kinetic energy on Se (22% on Se2 and 17% on Se1), 34% on Ni (18% on Ni1 and 15% on Ni2) and 18% on Ga. A mode can be low because its atoms are heavy, so these shares needn't show which atom is held most loosely.", "A separate calculation of its harmonic spectrum, by frozen waves, found no imaginary mode at its own wavevectors.", "The remaining notes are on the crystal's structure and ground state.", "The ground state's bands, in r²SCAN, touch or overlap only slightly, and that functional can close a real gap."]}, "run_times": {"this_property": ["Drawing of randomly displaced supercells: 2 s on 4 vCPUs (Intel Xeon).", "r²SCAN single point, 146 runs (spin-polarised): from 59 s (36 atoms, 24 k-points) to 8.2 min (60 atoms, 72 k-points) on 16 vCPUs, summing to 7.6 h.", "phono3py and FourPhonon, phonon Boltzmann transport with three-phonon scattering and randomly sampled four-phonon processes, after a fit of force constants to given forces (12 atoms, 810 three-phonon q-points): 6.8 min on 16 vCPUs (Intel Xeon).", "Together these used 123 vCPU-hours."]}}